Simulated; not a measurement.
{"formula": "Li5OsO6", "space_group": "C2/m", "property": "a calculation that gave no result", "of": {"calculation": "magnetocrystalline anisotropy", "settings": {"functional": "r2SCAN", "self-consistent": false}}, "method": {"name": "magnetocrystalline anisotropy, for the crystal as relaxed in r²SCAN", "program": "dft"}, "notes": ["The remaining notes are on the crystal's structure and ground state.", "The magnetic orders were compared without spin–orbit coupling, which is strong on Os, and can change which is lowest.", "r²SCAN can choose the wrong magnetic order, or give one to a crystal that really has none."], "caution": "The crystal's structure or ground state is in some doubt; see the notes after the results.", "structure": {"cell": {"a": 5.012, "b": 8.714, "c": 4.972, "beta": 109.59}, "sites": [["Li", "2a", 0, 0, 0], ["Li", "4g", 0, 0.3164, 0], ["Li", "4h", 0, 0.1706, 0.5], ["Os", "2d", 0, 0.5, 0.5], ["O", "4i", 0.2734, 0, 0.7253], ["O", "8j", 0.2329, 0.3452, 0.7372]], "relaxed_in": "r²SCAN", "starting_structure": "a calculated one from the Materials Project"}, "ground_state": {"method": "r²SCAN", "program": "dft", "energy_above_hull_meV_per_atom": 0, "magnetic_order": "antiferromagnetic"}, "notes_on_the_results": {"notes": ["The anisotropy is not settled, since second variation couldn't be solved, and self-consistent runs alone aren't made for an order of so low a symmetry. The finest k-mesh has 75 points, with a smearing of 0.05 eV.", "The remaining notes are on the crystal's structure and ground state.", "Without a U, the gap in r²SCAN of a compound with moments on an open d shell can be several times too narrow."]}, "run_times": {"this_calculation": ["r²SCAN single point with force-theorem magnetic anisotropy, stopped by an error (24 atoms, 75 k-points, spin-polarised): 18 s on 16 vCPUs (AMD EPYC).", "r²SCAN single point (24 atoms, 75 k-points, spin-polarised): 20 s on 16 vCPUs (Intel Xeon).", "pymatgen, Ewald sums of magnetic dipoles: 1 s on 4 vCPUs (AMD EPYC).", "Together these used 10 vCPU-minutes."]}}